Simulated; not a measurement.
{"material": "amorphous Ni₆₄B₃₆", "family": "amorphous metals", "design": {"base": "Ni", "second": "B", "second_percent": 36, "third": null, "third_percent": 0, "fourth": null, "fourth_percent": 0}, "nominal_atomic_percent": {"B": 36.0, "Ni": 64.0}, "method": "One cell of this glass, which learned potentials quenched from the melt and DFT then relaxed. One cell's values scatter about the glass's. So fast a quench leaves more disorder than a real glass has, and the composition may really crystallise or unmix. VASP then calculated the cells in r²SCAN at one k-point, without spin. A cell counts as relaxed if no force is over 0.15 eV/Å. For the moduli, our DFT code relaxed the atoms of this cell further, to a tolerance of 0.01 eV/Å, in r²SCAN at one k-point, at VASP's volume and with spin treated as in VASP. No atom moved by more than 0.02 Å. Our DFT code then relaxed the atoms again under each of six strains, at ±1%. A cell gives no moduli if an atom then moves by over 0.15 Å. One k-point is coarse for a metal, so a finer mesh could move the moduli either way. The moduli are Voigt's averages, an upper bound. Neighbours are counted within the mean of their solid-angle shells (but within 0.4 Å of the sum of their covalent radii for a pair of B or P with B, Si, P or Ge), and their means are over the atoms. The mean bond length averages each kind of bond's median. The formation energy is from the elements' crystals and molecules, whose runs had their own cutoff and k-meshes, with no correction.", "check_against_measurements": {"summary": "Against measurements on amorphous metals, this method's mean error, and its root-mean-square error in a change, were: density 3% high and 9% (31 cases); Young's modulus 9% low and 17% (58 cases, and 2 with no value). Over amorphous materials of all sorts, they were 1% high and 2% for 50 bond lengths, and 1% high and 13% for 53 coordination numbers. No formation energy or thermal conductivity was compared. Magnetisations were compared almost only for alloys rich in Fe, Co and Ni. The spins start parallel, so a dilute alloy can keep a moment here and really be no ferromagnet, as Co₄₅Y₅₅ did, with 0.12 T. Moduli for which DFT relaxed the atoms under strain, as here, weren't compared with measurements. In those that were, a learned potential proposed how the atoms shift, which relaxes them less fully, and so gives stiffer values. So this record's method is probably further below measured moduli, on average, than that comparison shows.", "properties": {"density": {"bar": "missed, with an error in a change of 9%, against a bar of 5.5% and 80% for predicting no change", "least_change_taken_as_resolved": "10%"}, "Young's modulus": {"bar": "unchecked", "least_change_taken_as_resolved": "22%"}}}, "atoms_in_the_cell": {"B": 36, "Ni": 64}, "density_g_per_cm3": 7.846, "youngs_modulus_gpa": 159.454, "mean_coordination": 11.64, "mean_bond_length_angstrom": 2.304, "formation_energy_ev_per_atom": -0.174, "bulk_modulus_gpa": 238.058, "shear_modulus_gpa": 57.425, "failures": [], "structure_from_the_learned_potential": {"cubic_cell_side_angstrom": 9.602, "positions_angstrom": {"B": [[9.537, 8.55, 7.314], [3.559, 0.244, 3.579], [2.498, 8.033, 0.491], [0.572, 7.997, 3.558], [8.074, 8.019, 0.773], [0.363, 1.036, 5.263], [3.295, 6.145, 3.042], [7.476, 5.9, 3.208], [6.586, 0.974, 0.003], [2.595, 3.704, 6.073], [5.337, 8.472, 5.462], [4.191, 4.724, 0.121], [1.864, 4.02, 7.831], [3.504, 0.09, 7.615], [8.63, 2.297, 2.118], [5.811, 3.487, 3.728], [3.996, 6.563, 7.57], [0.499, 0.287, 8.624], [1.007, 5.729, 8.176], [1.188, 6.612, 0.519], [8.797, 3.896, 1.317], [3.753, 6.007, 4.759], [3.715, 1.582, 1.067], [8.32, 2.675, 7.688], [0.029, 2.489, 4.283], [1.409, 7.988, 6.041], [5.456, 7.921, 2.359], [7.814, 8.614, 6.827], [2.812, 2.938, 2.201], [7.082, 7.336, 8.951], [0.881, 5.09, 3.392], [8.521, 5.087, 5.886], [5.124, 2.651, 7.365], [5.792, 5.037, 0.775], [7.636, 9.522, 3.677], [3.922, 2.539, 5.678]], "Ni": [[0.443, 8.652, 0.776], [3.968, 8.142, 8.823], [6.702, 4.04, 7.235], [8.658, 4.085, 3.526], [8.099, 9.265, 8.823], [7.309, 1.951, 3.581], [7.786, 0.465, 1.594], [1.569, 7.827, 8.234], [0.761, 4.282, 5.279], [4.079, 4.338, 7.697], [0.674, 2.344, 8.217], [2.036, 7.566, 2.314], [5.281, 5.702, 3.335], [6.04, 8.689, 0.479], [9.096, 8.711, 5.161], [0.913, 3.162, 2.513], [2.206, 5.153, 1.715], [9.035, 6.317, 4.305], [2.013, 2.065, 4.837], [2.789, 5.9, 9.042], [4.442, 3.939, 1.947], [9.045, 6.843, 8.979], [6.647, 7.608, 4.128], [7.428, 6.508, 7.068], [4.091, 7.878, 3.922], [1.832, 6.631, 4.497], [5.606, 0.082, 3.396], [3.072, 2.129, 7.395], [5.927, 8.528, 7.441], [5.55, 6.116, 8.686], [6.892, 4.961, 4.897], [7.926, 2.496, 0.069], [9.333, 5.835, 1.821], [5.221, 6.541, 6.024], [2.384, 0.425, 9.385], [5.568, 3.282, 9.303], [5.905, 2.365, 5.497], [5.638, 1.709, 1.582], [8.877, 0.861, 6.887], [3.37, 8.068, 6.406], [6.855, 4.029, 2.074], [6.728, 1.51, 7.689], [2.244, 1.067, 2.353], [2.856, 3.157, 0.118], [1.88, 9.186, 4.433], [8.483, 8.034, 2.686], [6.786, 6.622, 1.519], [0.384, 1.484, 0.8], [0.169, 6.62, 6.584], [2.474, 5.692, 6.573], [0.673, 4.388, 0.062], [7.643, 4.913, 9.475], [4.266, 6.602, 1.293], [4.198, 2.195, 3.637], [8.31, 2.935, 5.709], [6.851, 0.162, 5.494], [1.603, 0.265, 6.814], [2.731, 4.306, 3.879], [4.683, 1.009, 8.948], [3.934, 9.146, 1.622], [4.622, 4.326, 5.307], [9.552, 0.703, 3.268], [4.134, 0.546, 5.545], [9.192, 4.444, 7.547]]}}, "structure_relaxed_by_dft": {"cubic_cell_side_angstrom": 9.573, "positions_angstrom": {"B": [[9.49, 8.538, 7.259], [3.556, 0.204, 3.524], [2.516, 7.99, 0.476], [0.582, 8.033, 3.521], [8.045, 7.974, 0.759], [0.321, 1.103, 5.248], [3.291, 6.157, 3.046], [7.459, 5.847, 3.192], [6.55, 0.906, 0.001], [2.585, 3.68, 6.08], [5.32, 8.466, 5.446], [4.126, 4.714, 0.138], [1.871, 4.028, 7.8], [3.478, 0.083, 7.589], [8.619, 2.273, 2.116], [5.779, 3.48, 3.698], [3.995, 6.559, 7.545], [0.478, 0.255, 8.585], [1.034, 5.725, 8.13], [1.189, 6.618, 0.559], [8.771, 3.844, 1.281], [3.725, 6.031, 4.775], [3.746, 1.624, 1.13], [8.275, 2.688, 7.71], [0.052, 2.476, 4.207], [1.368, 7.99, 6.009], [5.508, 7.881, 2.369], [7.778, 8.604, 6.795], [2.802, 2.888, 2.24], [7.075, 7.32, 8.893], [0.866, 5.096, 3.41], [8.475, 5.03, 5.872], [5.094, 2.653, 7.325], [5.741, 5.011, 0.78], [7.629, 9.462, 3.676], [3.901, 2.534, 5.64]], "Ni": [[0.431, 8.611, 0.818], [3.967, 8.134, 8.775], [6.674, 4.022, 7.185], [8.626, 4.056, 3.55], [8.077, 9.196, 8.782], [7.288, 1.932, 3.552], [7.753, 0.41, 1.606], [1.525, 7.835, 8.217], [0.771, 4.279, 5.282], [4.03, 4.323, 7.697], [0.702, 2.335, 8.167], [2.125, 7.686, 2.341], [5.252, 5.645, 3.324], [6.03, 8.607, 0.475], [9.077, 8.707, 5.159], [0.911, 3.224, 2.45], [2.2, 5.221, 1.715], [8.995, 6.3, 4.337], [2.009, 2.099, 4.793], [2.784, 5.941, 9.033], [4.43, 3.891, 1.936], [9.013, 6.71, 9.024], [6.653, 7.548, 4.164], [7.418, 6.489, 7.05], [4.108, 7.849, 3.889], [1.811, 6.647, 4.46], [5.622, 0.062, 3.381], [3.078, 2.113, 7.386], [5.891, 8.548, 7.392], [5.549, 6.097, 8.675], [6.851, 4.937, 4.889], [7.826, 2.436, 0.095], [9.263, 5.748, 1.84], [5.226, 6.524, 6.012], [2.357, 0.419, 9.355], [5.528, 3.284, 9.265], [5.887, 2.389, 5.462], [5.691, 1.727, 1.596], [8.835, 0.874, 6.894], [3.338, 8.034, 6.355], [6.86, 4.041, 2.065], [6.676, 1.499, 7.667], [2.208, 1.022, 2.323], [2.808, 3.105, 0.145], [1.896, 9.191, 4.442], [8.44, 7.953, 2.677], [6.793, 6.546, 1.476], [0.37, 1.502, 0.759], [0.159, 6.589, 6.58], [2.475, 5.688, 6.532], [0.679, 4.397, 0.048], [7.608, 4.813, 9.398], [4.285, 6.612, 1.306], [4.193, 2.161, 3.616], [8.306, 2.885, 5.695], [6.828, 0.198, 5.475], [1.587, 0.293, 6.775], [2.731, 4.32, 3.862], [4.65, 1.027, 8.948], [3.974, 9.18, 1.564], [4.586, 4.341, 5.339], [9.519, 0.649, 3.231], [4.115, 0.549, 5.514], [9.214, 4.414, 7.51]]}}, "run_times": ["tight r²SCAN relaxation in our DFT code, 6 runs (100 atoms): 12 to 58 s each on 16 vCPUs (AMD EPYC, Intel Xeon).", "r²SCAN relaxations in our DFT code at a strain of each sign, 18 runs (100 atoms): 27 to 96 s each on 16 vCPUs (AMD EPYC, Intel Xeon)."]}